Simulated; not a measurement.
{"formula": "HfCrSi", "space_group": "P-62m", "property": "magnetic ground state among collinear orders", "method": {"name": "r²SCAN", "program": "dft", "known_error": "On metals of V to Ni other than oxides and halides in our tests, it told rightly whether a magnet has a net moment or is an antiferromagnet in 82 of 96, made strong magnets' net moments 14% too large on average, and gave moments to 13 of 22 that have no magnetic order. Its competing phases and elements may have used any of our builds. Put on one zero, their energies agreed within 0.13 meV per atom in nine of ten, but about one magnetic run in fifty ended in another state."}, "notes": ["The moments are spins alone, and a site's is that within a sphere whose radius is about 0.4 of its atom's shortest bond.", "A label such as Si1 counts that element's sites, in the structure's order.", "The values with spin–orbit coupling rest on a further run, with no atom moved and the spins started along c. All the others leave it out.", "Moments that are too large can reverse the polarisation's sign, as they do in iron.", "r²SCAN puts the magnetic metals Cr, Fe and Co too low in energy beside many of their compounds, so one that has been made can seem unstable, most of all where that element is among its competing phases.", "In our tests r²SCAN made most magnetic metals' net moments too large, a few by over half. A weak moment can be several times too large, and even a large one may not be real."], "caution": "Some of these results are doubtful; see the notes after them.", "structure": {"cell": {"a": 6.691, "c": 3.614}, "sites": [["Hf", "3f", 0.4099, 0, 0], ["Cr", "3g", 0.7564, 0, 0.5], ["Si", "1a", 0, 0, 0], ["Si", "2d", "1/3", "2/3", 0.5]], "relaxed_in": "r²SCAN", "starting_structure": "a calculated one from the Open Quantum Materials Database"}, "values": {"magnetic_order": "ferromagnetic", "kind_of_order_is_decided_in_this_method": true, "net_moment_μB_per_formula_unit": 1.83, "magnetisation_T": 0.46, "site_moments_μB": {"Hf": -0.23, "Cr": 2.14, "Si1": -0.11, "Si2": -0.04}, "spin_polarisation_at_fermi_level_percent": -6, "with_spin_orbit": {"sizes_of_spin_moments_μB": {"Hf": 0.23, "Cr": 2.08}, "net_spin_moment_μB_per_formula_unit": 1.75}, "without_it_on_the_same_k_points": {"sizes_of_spin_moments_μB": {"Hf": 0.23, "Cr": 2.08}, "net_spin_moment_μB_per_formula_unit": 1.75}, "list_of_orders": [{"order": "parallel spins", "energy_meV_per_magnetic_atom": 0}, {"order": "spins opposed in none of the Cr–Cr pairs at 2.82 Å, all at 3.61 Å and 2/3 at 4.47 Å", "energy_meV_per_magnetic_atom": 47}, {"order": "spins opposed in none of the Cr–Cr pairs at 2.82 Å, half at 3.61 Å and none at 4.47 Å", "energy_meV_per_magnetic_atom": 89}, {"order": "spins opposed in none of the Cr–Cr pairs at 2.82 Å, none at 3.61 Å and 2/3 at 4.47 Å", "energy_meV_per_magnetic_atom": 96}]}, "ground_state": {"method": "r²SCAN", "program": "dft", "energy_above_hull_meV_per_atom": 22}, "notes_on_the_results": {"notes": ["By their coarse meshes of k-points, the list's energies can be several meV off.", "The polarisation is averaged over about 0.1 eV, and is negative since it favours the minority spin.", "The crystal lies 22 meV per atom above another structure of this formula, one built by analogy with a form of HfVSi, in space group P4/nmm.", "Another structure of this formula, one from the Materials Project in space group Pnma, lies 11 meV per atom below the crystal.", "This is the lowest state found from 11 collinear starts. The list's distances and energies, per Cr, are from rougher runs with fewer k-points, on the structure relaxed from parallel spins. With the two compared states relaxed and with the full k-points, the best other state lies 44 meV per Cr higher. The list leaves out further states, from +130 up."]}}